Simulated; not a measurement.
{"formula": "Cs5Cr2S6", "space_group": "P1", "property": "a calculation that gave no result", "of": {"calculation": "a fit to the energies of spin orders", "settings": {"transition": "Curie"}}, "method": {"name": "a fit to the energies of spin orders, for the crystal as relaxed in r²SCAN+rVV10", "program": "The DFT code for the ground state"}, "notes": ["The remaining notes are on the crystal's structure and ground state.", "r²SCAN+rVV10 can choose the wrong magnetic order, or give one to a crystal that really has none."], "caution": "The crystal's structure or ground state is in some doubt; see the notes after the results.", "structure": {"cell": {"a": 7.005, "b": 7.702, "c": 18.553, "alpha": 100.24, "beta": 90.03, "gamma": 117}, "sites": [["Cs", "1a", 0, 0, 0], ["Cs", "1a", 0.0098, 0.5789, 0.3006], ["Cs", "1a", 0.1261, 0.5787, 0.802], ["Cs", "1a", 0.3391, 0.2568, 0.2002], ["Cs", "1a", 0.4136, 0.8143, 0.0179], ["Cs", "1a", 0.4751, 0.2568, 0.7008], ["Cs", "1a", 0.5526, 0.0012, 0.4989], ["Cs", "1a", 0.7461, 0.9666, 0.2738], ["Cs", "1a", 0.7789, 0.9653, 0.7751], ["Cs", "1a", 0.9554, 0.8177, 0.5143], ["Cr", "1a", 0.1756, 0.4584, 0.5777], ["Cr", "1a", 0.3278, 0.3644, 0.4262], ["Cr", "1a", 0.5932, 0.3605, 0.9259], ["Cr", "1a", 0.8318, 0.4538, 0.0734], ["S", "1a", 0.0217, 0.7523, 0.1434], ["S", "1a", 0.0248, 0.3774, 0.4549], ["S", "1a", 0.2605, 0.0737, 0.3643], ["S", "1a", 0.282, 0.7581, 0.6444], ["S", "1a", 0.3692, 0.0723, 0.8652], ["S", "1a", 0.4701, 0.4286, 0.5429], ["S", "1a", 0.5034, 0.4196, 0.0389], ["S", "1a", 0.5215, 0.597, 0.3668], ["S", "1a", 0.6285, 0.5918, 0.8677], ["S", "1a", 0.8071, 0.2313, 0.1404], ["S", "1a", 0.9072, 0.3735, 0.9514], ["S", "1a", 0.978, 0.2302, 0.6412]], "relaxed_in": "r²SCAN+rVV10", "starting_structure": "a calculated one from the Alexandria database"}, "ground_state": {"method": "r²SCAN+rVV10", "program": "dft", "energy_above_hull_meV_per_atom": 36, "magnetic_order": "ferrimagnetic"}, "notes_on_the_results": {"notes": ["The calculation in r²SCAN+rVV10 gave no ordering temperature. The couplings were to be fitted to the energies of collinear orders. 17 runs were made, in cells of up to 52 atoms, of which 11 are left out, for moments that changed their sizes or directions. The k-meshes have 12 to 24 points. That leaves too few to fix the couplings, so there are no values. Spins that turn over or change size with their order don't follow a Heisenberg model.", "The remaining notes are on the crystal's structure and ground state.", "The crystal's relaxation moved far from the starting structure.", "The crystal's relaxation began in space group C2/c with 26 atoms in the primitive cell, and didn't keep that symmetry.", "Against the structure on which the magnetic orders were first compared, the lowest one's relaxation shifts atoms by up to 0.47 Å.", "Calculated moments can open a gap as narrow as this crystal's in one that is really a metal, as r²SCAN's do in TaSe₂, though a real gap may also be wider."]}, "run_times": {"this_calculation": ["r²SCAN+rVV10 single point, 17 runs (spin-polarised): from 39 s (26 atoms, 24 k-points) to 2.6 min (52 atoms, 16 k-points) on 16 vCPUs (Intel Xeon), summing to 23 min."]}}